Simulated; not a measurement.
{"material": "amorphous SiO₂/largely crystalline HfO₂ with an oxide layer of 75% Nb and 25% Sc", "family": "dipole layers between amorphous silica and largely crystalline hafnia", "design": {"dopant": "Sc", "codopant": "Nb", "share": 75}, "added_cations_1e14_per_cm2": {"Nb": 5.44, "Sc": 1.81}, "method": "Learned potentials made this structure. NEP89 quenched the two films, and PET-MAD relaxed them, and then, with every mass set to 25 u, melted the middle of the stack at 5000 K, held it at 3200 K for 4.5 ps, cooled it to 1400 K in 9 ps and then to 100 K, and relaxed it. r²SCAN at 500 eV (PAW, Γ point, dipole correction) then relaxed it for up to 12 steps, towards 0.12 eV/Å. Atoms tagged 0 stayed where the potentials put them, and those tagged 2 moved as one body. The undoped stacks' and crystalline oxides' values were calculated beforehand in the DFT code, with the same PAW files. A threshold shift is the vacuum step of a blank, which is the same stack with a layer of HfO₂, less this stack's.", "check_against_measurements": "This method missed its check: for six elements, differences between mean shifts were 0.32 V off, where 0.25 was allowed and predicting no change gives 0.44. That supports a large change's direction, and not its size. The other quantities are unchecked. No measured shift was compared for Nb. Measured with Sc alone, in other stacks: −0.05 V for a whole film of its oxide, with fixed charge taken out (Adachi et al., ECS Transactions 11(4), 157, 2007).", "limits": "There is no silicon channel, gate metal or fixed charge, and the layer was put at the interface by hand. The potentials have no explicit long-range electrostatics. PET-MAD's energies favour large dipoles more than r²SCAN's do, so it probably exaggerates differences between layers. The slab's free faces can set its gap. The melt's height is fixed by an assumed volume for each oxide, which the added thickness mostly repeats.", "note": "This is one small glass. Its step scatters from glass to glass by 0.6 to 1.2 V, depending on the layer, so only the mean of many is a prediction. A state's shares are as the DFT code divides it among the atoms, and another division would give other shares.", "zero_of_the_shifts": "The blank only adds HfO₂ to HfO₂, which should shift nothing, yet its vacuum step lies 0.26 ± 0.05 V from that of the stack with no layer, for an unknown cause. So the zero of these shifts is unsure by about that much, and those from the blank were mostly more negative than the measured ones. This layer's mean shift is negative from the blank and positive from the stack with no layer, so the calculation doesn't show which way it moves a threshold.", "threshold_shift_of_all_cells_V": {"mean": -0.205, "standard_error": 0.066, "cells": 126, "mean_from_the_stack_with_no_layer": 0.056}, "r2SCAN": {"vacuum_step_hafnia_less_silica_eV": -2.134, "slab_gap_eV": 2.627, "highest_filled_state_shares": {"O": 0.95, "Si": 0.03, "Hf": 0.0, "Nb": 0.01, "Sc": 0.01}, "lowest_empty_state_shares": {"O": 0.31, "Si": 0.0, "Hf": 0.06, "Nb": 0.62, "Sc": 0.0}, "threshold_shift_V": 1.4, "largest_force_left_eV_per_angstrom": 0.039, "dopants": {"Nb": {"effective_coordination_number": 4.78, "oxygen_bond_angstrom": 1.935, "share_of_its_oxygens_on_Si": 0.11, "share_of_its_oxygens_on_Hf": 0.75}, "Sc": {"effective_coordination_number": 4.4, "oxygen_bond_angstrom": 2.045, "share_of_its_oxygens_on_Si": 0.18, "share_of_its_oxygens_on_Hf": 0.45}}, "Si_O_Si_bridges": 45, "oxygens_on_one_Si": 6, "O_O_bonds": 0}, "structure_from_the_learned_potentials": {"cell_angstrom": [10.5, 10.5, 30.0], "elements": "O O Si O O O O O O O Si O O O Si Si O O Si Si O O Si Si O O Si O Si Si O Si Si Si Si Si O Si Si O Si O Si O O O O O Si O O O O O O Si O O O O O O O Si O O Si O O O O O O Hf Hf Hf O O O Hf O O O O O Hf O O O Hf Hf Hf O O O Hf O O O O O Hf O O O O O O O Hf O O O O Hf O Hf O O Hf Hf O O O Hf O O O O O Hf O Hf Hf Hf Hf O Hf O O O Hf O Hf O O Nb O O Nb O O Nb Sc Nb O O O Nb O O Nb O O Sc O O O O O", "tags": "10100010110100101111011010000011100011111111101011110000100000100001011122112221211122111112122221211212212122121111121221112222222111121112222111111111111111111111111111", "positions_angstrom": [[8.694, 8.963, 10.244], [10.096, 2.97, 6.325], [1.461, 9.767, 11.563], [10.276, 7.886, 8.448], [8.275, 9.634, 7.805], [0.673, 5.413, 7.567], [8.277, 4.856, 10.643], [6.567, 9.819, 5.66], [1.115, 6.316, 10.013], [1.503, 0.676, 12.377], [7.968, 6.648, 6.674], [2.817, 3.779, 17.043], [10.433, 0.871, 7.87], [6.603, 4.826, 8.666], [6.732, 7.642, 12.07], [10.237, 1.318, 6.315], [10.395, 4.51, 13.936], [4.432, 4.87, 13.87], [8.284, 1.577, 12.349], [1.486, 4.99, 10.853], [8.426, 7.992, 5.818], [3.787, 0.975, 13.672], [5.045, 5.577, 12.564], [3.906, 7.888, 8.224], [4.049, 6.645, 11.786], [9.047, 0.356, 5.691], [1.273, 0.52, 8.701], [5.052, 3.951, 6.845], [8.095, 9.594, 6.192], [8.754, 8.41, 8.757], [5.673, 4.67, 11.317], [4.12, 8.194, 11.326], [3.101, 2.699, 9.911], [2.573, 0.771, 6.161], [4.541, 2.48, 7.295], [5.128, 10.182, 6.325], [2.863, 9.032, 11.876], [2.659, 1.752, 12.776], [9.179, 9.165, 11.781], [8.126, 8.249, 12.59], [6.779, 5.3, 10.256], [5.533, 8.78, 11.953], [1.456, 4.555, 13.72], [2.703, 4.261, 10.05], [1.866, 5.351, 12.37], [2.347, 10.496, 7.596], [3.43, 2.153, 11.397], [4.578, 6.407, 8.075], [9.312, 3.662, 10.327], [0.245, 3.953, 11.001], [6.749, 6.911, 10.594], [8.642, 2.317, 10.931], [7.896, 7.128, 8.243], [5.435, 1.147, 7.007], [3.135, 2.264, 6.499], [9.962, 4.317, 7.287], [9.085, 0.181, 12.253], [4.354, 2.448, 8.902], [2.32, 7.533, 7.985], [6.473, 6.124, 6.317], [8.878, 5.3, 6.564], [1.109, 0.936, 5.48], [4.124, 8.412, 9.726], [0.96, 6.769, 8.461], [9.624, 3.639, 8.734], [4.681, 8.892, 7.211], [5.628, 5.337, 7.468], [1.814, 1.929, 9.301], [3.78, 10.468, 5.401], [0.238, 8.796, 11.996], [7.999, 3.627, 17.2], [1.204, 10.018, 9.96], [5.783, 5.678, 22.588], [7.038, 2.176, 24.169], [0.704, 2.108, 20.484], [5.96, 2.156, 20.575], [8.506, 5.68, 22.775], [5.784, 2.176, 22.587], [5.746, 0.427, 24.544], [8.805, 7.632, 18.956], [5.744, 7.433, 24.544], [7.128, 0.342, 20.647], [1.538, 4.805, 18.921], [6.074, 1.961, 15.174], [0.491, 3.928, 24.536], [9.623, 7.428, 23.062], [4.668, 7.431, 20.882], [2.284, 9.288, 18.798], [9.925, 2.434, 18.771], [6.081, 9.017, 20.455], [6.127, 2.233, 17.19], [7.04, 9.175, 24.169], [5.96, 9.702, 15.011], [3.259, 2.179, 22.784], [5.787, 9.173, 22.586], [9.621, 3.928, 23.061], [0.492, 0.428, 24.537], [4.7, 3.901, 20.957], [8.508, 9.177, 22.776], [1.948, 7.337, 20.474], [6.695, 1.091, 12.468], [4.37, 7.431, 23.074], [0.326, 2.238, 15.989], [8.188, 7.426, 24.592], [2.933, 3.928, 24.596], [0.312, 7.092, 18.388], [5.745, 3.93, 24.544], [2.209, 3.562, 20.888], [8.186, 3.928, 24.588], [1.783, 9.177, 24.169], [9.98, 3.872, 20.895], [0.491, 7.428, 24.537], [9.883, 9.445, 18.941], [7.254, 3.902, 20.799], [5.902, 5.647, 20.453], [2.06, 2.066, 18.76], [8.462, 0.429, 19.081], [0.534, 5.672, 22.58], [6.811, 5.11, 18.726], [1.784, 5.676, 24.168], [7.04, 5.678, 24.169], [5.428, 4.061, 16.635], [4.605, 0.429, 20.765], [7.798, 5.101, 15.104], [9.622, 0.429, 23.063], [3.256, 9.181, 22.784], [2.932, 0.429, 24.599], [3.257, 5.68, 22.782], [0.531, 2.176, 22.582], [8.188, 0.427, 24.591], [4.372, 0.429, 23.075], [1.914, 0.418, 20.647], [0.829, 9.198, 20.372], [3.347, 7.506, 19.019], [3.463, 0.42, 19.064], [4.373, 3.931, 23.072], [4.817, 8.949, 18.804], [0.497, 5.778, 20.394], [0.338, 7.669, 15.603], [0.533, 9.173, 22.582], [8.504, 2.177, 22.775], [1.785, 2.178, 24.168], [2.931, 7.428, 24.597], [3.964, 5.215, 15.827], [4.178, 5.567, 19.175], [9.833, 0.573, 20.863], [0.956, 6.494, 16.667], [5.433, 6.565, 16.203], [4.81, 0.575, 17.391], [6.987, 5.535, 16.632], [7.373, 9.184, 18.786], [2.881, 6.769, 17.13], [0.977, 3.203, 17.301], [9.177, 3.59, 15.079], [5.63, 0.683, 13.977], [9.208, 5.593, 19.338], [7.498, 0.591, 17.192], [7.998, 7.056, 17.236], [3.236, 3.863, 19.384], [10.477, 4.732, 16.743], [2.054, 5.382, 15.025], [8.403, 3.907, 19.204], [2.094, 3.028, 13.583], [6.273, 6.509, 13.115], [6.152, 9.592, 17.035], [8.6, 2.379, 13.672], [4.646, 2.455, 18.957], [7.197, 7.294, 20.4], [7.242, 2.194, 19.03], [9.913, 7.54, 20.894]]}, "structure_after_r2SCAN": {"cell_angstrom": [10.5, 10.5, 30.0], "elements": "O O Si O O O O O O O Si O O O Si Si O O Si Si O O Si Si O O Si O Si Si O Si Si Si Si Si O Si Si O Si O Si O O O O O Si O O O O O O Si O O O O O O O Si O O Si O O O O O O Hf Hf Hf O O O Hf O O O O O Hf O O O Hf Hf Hf O O O Hf O O O O O Hf O O O O O O O Hf O O O O Hf O Hf O O Hf Hf O O O Hf O O O O O Hf O Hf Hf Hf Hf O Hf O O O Hf O Hf O O Nb O O Nb O O Nb Sc Nb O O O Nb O O Nb O O Sc O O O O O", "tags": "10100010110100101111011010000011100011111111101011110000100000100001011122112221211122111112122221211212212122121111121221112222222111121112222111111111111111111111111111", "positions_angstrom": [[8.647, 8.91, 10.249], [10.096, 2.97, 6.325], [1.41, 9.7, 11.51], [10.276, 7.886, 8.448], [8.275, 9.634, 7.805], [0.673, 5.413, 7.567], [8.309, 4.905, 10.632], [6.567, 9.819, 5.66], [1.114, 6.301, 10.012], [1.462, 0.619, 12.296], [7.968, 6.648, 6.674], [2.882, 3.49, 16.877], [10.433, 0.871, 7.87], [6.603, 4.826, 8.666], [6.699, 7.651, 12.083], [10.237, 1.318, 6.315], [10.405, 4.321, 13.781], [4.427, 4.79, 13.774], [8.229, 1.493, 12.2], [1.488, 4.952, 10.807], [8.426, 7.992, 5.818], [3.758, 0.741, 13.542], [5.048, 5.551, 12.51], [3.906, 7.888, 8.224], [4.049, 6.62, 11.741], [9.047, 0.356, 5.691], [1.273, 0.52, 8.701], [5.052, 3.951, 6.845], [8.095, 9.594, 6.192], [8.754, 8.41, 8.757], [5.705, 4.657, 11.286], [4.088, 8.169, 11.302], [3.105, 2.674, 9.896], [2.573, 0.771, 6.161], [4.541, 2.48, 7.295], [5.128, 10.182, 6.325], [2.805, 8.962, 11.84], [2.672, 1.621, 12.695], [9.163, 9.127, 11.762], [8.072, 8.293, 12.618], [6.801, 5.318, 10.239], [5.477, 8.792, 11.978], [1.465, 4.385, 13.609], [2.709, 4.235, 10.011], [1.914, 5.255, 12.326], [2.347, 10.496, 7.596], [3.463, 2.088, 11.359], [4.578, 6.407, 8.075], [9.3, 3.672, 10.31], [0.248, 3.918, 10.972], [6.73, 6.927, 10.61], [8.574, 2.334, 10.849], [7.896, 7.128, 8.243], [5.435, 1.147, 7.007], [3.135, 2.264, 6.499], [9.962, 4.317, 7.287], [9.148, 0.173, 12.116], [4.354, 2.448, 8.902], [2.32, 7.533, 7.985], [6.473, 6.124, 6.317], [8.878, 5.3, 6.564], [1.109, 0.936, 5.48], [4.144, 8.426, 9.717], [0.96, 6.769, 8.461], [9.624, 3.639, 8.734], [4.681, 8.892, 7.211], [5.628, 5.337, 7.468], [1.803, 1.91, 9.325], [3.78, 10.468, 5.401], [0.209, 8.714, 11.978], [8.027, 3.34, 16.922], [1.164, 9.966, 9.917], [5.81, 5.35, 22.298], [7.065, 1.848, 23.88], [0.737, 1.767, 20.201], [5.989, 1.835, 20.282], [8.533, 5.353, 22.485], [5.811, 1.849, 22.298], [5.773, 0.1, 24.254], [8.823, 7.324, 18.702], [5.771, 7.105, 24.254], [7.147, 0.019, 20.338], [1.565, 4.519, 18.66], [6.049, 1.615, 14.91], [0.518, 3.601, 24.246], [9.649, 7.101, 22.773], [4.692, 7.109, 20.607], [2.291, 8.969, 18.538], [9.978, 2.145, 18.475], [6.101, 8.706, 20.166], [6.141, 1.935, 16.89], [7.067, 8.847, 23.88], [5.938, 9.379, 14.756], [3.285, 1.852, 22.494], [5.813, 8.846, 22.296], [9.648, 3.601, 22.772], [0.519, 0.1, 24.247], [4.722, 3.587, 20.668], [8.535, 8.85, 22.486], [1.97, 7.026, 20.254], [6.68, 0.906, 12.252], [4.397, 7.104, 22.784], [0.368, 1.978, 15.724], [8.214, 7.099, 24.303], [2.96, 3.601, 24.306], [0.362, 6.79, 18.218], [5.772, 3.603, 24.255], [2.233, 3.227, 20.603], [8.212, 3.601, 24.298], [1.81, 8.85, 23.879], [9.99, 3.538, 20.603], [0.518, 7.101, 24.247], [9.896, 9.138, 18.642], [7.288, 3.581, 20.544], [5.924, 5.331, 20.174], [2.086, 1.734, 18.487], [8.46, 0.097, 18.755], [0.561, 5.345, 22.29], [6.851, 4.792, 18.478], [1.811, 5.349, 23.878], [7.066, 5.351, 23.879], [5.462, 3.789, 16.386], [4.629, 0.113, 20.482], [7.762, 4.862, 14.828], [9.648, 0.102, 22.774], [3.283, 8.853, 22.494], [2.959, 0.102, 24.309], [3.283, 5.352, 22.492], [0.558, 1.849, 22.292], [8.214, 0.1, 24.301], [4.399, 0.102, 22.785], [1.938, 0.089, 20.38], [0.837, 8.877, 20.083], [3.359, 7.204, 18.799], [3.482, 0.092, 18.779], [4.399, 3.603, 22.782], [4.818, 8.649, 18.544], [0.521, 5.472, 20.115], [0.27, 7.417, 15.462], [0.56, 8.846, 22.292], [8.531, 1.85, 22.485], [1.812, 1.85, 23.878], [2.957, 7.101, 24.307], [3.978, 5.01, 15.723], [4.21, 5.254, 18.884], [9.852, 0.251, 20.572], [0.943, 6.22, 16.457], [5.457, 6.348, 16.132], [4.816, 0.27, 17.127], [7.012, 5.257, 16.39], [7.381, 8.852, 18.486], [2.876, 6.535, 16.927], [1.002, 2.907, 17.061], [9.184, 3.386, 14.919], [5.595, 0.345, 13.697], [9.227, 5.289, 19.089], [7.493, 0.278, 16.907], [8.124, 6.692, 16.976], [3.271, 3.549, 19.1], [10.472, 4.438, 16.56], [2.044, 5.162, 14.944], [8.443, 3.593, 18.958], [2.158, 2.892, 13.535], [6.226, 6.516, 13.116], [6.125, 9.265, 16.749], [8.487, 2.237, 13.562], [4.677, 2.144, 18.683], [7.21, 6.979, 20.122], [7.288, 1.894, 18.755], [9.922, 7.239, 20.629]]}, "run_times": ["melt and quench of 2 cells with the learned potential PET-MAD, 64 runs (170 atoms): 2,147 to 6,907 s each on 4 vCPUs (AMD EPYC, Intel Xeon).", "r²SCAN relaxation, 126 runs (170 atoms): 148 to 974 s each on 16 vCPUs (AMD EPYC, Intel Xeon).", "HSE06 single point, 4 runs (170 atoms): 543 to 800 s each on 16 vCPUs (AMD EPYC, Intel Xeon)."]}